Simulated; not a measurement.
{"formula": "LiCa7Ge3H3", "space_group": "Pnma", "property": "point defect", "of": {"defect": "Ca on Li's site"}, "method": {"name": "HSE06 supercell at one k-point, with the atoms held where r²SCAN left them after a search in PBEsol, and corrected for its size", "program": "VASP 6.6.1, with our DFT code for the band gap and the permittivities, and pydefect 0.10.1 for the correction"}, "notes": ["Charges from +1 to −1 were calculated, in a supercell of 112 atoms whose images lie 13.1 Å apart. There, at one mean-value k-point, away from Γ, VASP relaxed ten defect structures with PBEsol, and then, with r²SCAN, the best at each charge that the defect held. A relaxation stops, often at its first step in the second functional, once it is predicted to gain under 4 meV more in the first or 8 meV in the second, and that gain is counted. One that runs out of steps may have up to 50 meV left. The size correction (after Kumagai and Oba) uses a static permittivity of 21 to 31 by axis.", "Only the nearest neighbours are listed, so longer bonds may be left out.", "A shallow level's depth isn't the hybrid's own, since the model takes its mass and permittivity from the study in r²SCAN."], "caution": "Some of these results are doubtful; see the notes after them.", "values": {"host_band_gap_eV": 1.24, "stable_charges": [1, 0], "transition_levels": [{"charges": "+1/0", "above_valence_band_eV": 1.23, "below_conduction_band_eV": 0.01, "kind": "shallow donor"}]}, "structure": {"cell": {"a": 9.822, "b": 13.714, "c": 8.727}, "sites": [["Li", "4c", 0.135, 0.25, 0.2443], ["Ca", "4c", 0.3838, 0.25, 0.8047], ["Ca", "8d", 0.0892, 0.1101, 0.945], ["Ca", "8d", 0.1135, 0.6105, 0.6698], ["Ca", "8d", 0.1847, 0.119, 0.5457], ["Ge", "4c", 0.3929, 0.25, 0.4235], ["Ge", "8d", 0.1317, 0.5251, 0.2875], ["H", "4c", 0.0234, 0.25, 0.4597], ["H", "4c", 0.1334, 0.25, 0.748], ["H", "4c", 0.2479, 0.25, 0.0408]], "relaxed_in": "r²SCAN", "starting_structure": "a calculated one from the Materials Project"}, "ground_state": {"method": "r²SCAN", "program": "our DFT code", "energy_above_hull_meV_per_atom": 0, "magnetic_order": "none"}, "notes_on_the_results": {"notes": ["VASP then ran HSE06 on two of the defect's structures and on the perfect cell, with the atoms held. Those are the states that were stable in r²SCAN or might become so, and the hybrid hasn't tested any other charge. The valence-band top is the perfect cell's highest level, moved by r²SCAN's step from its k-point to the true top, and the gap of 1.2 eV is HSE06's by our DFT code.", "As the Fermi level rises through the gap, the defect's charge goes from +1 to 0. (+1/0) is shallow: no deeper state of its electron was found, and a hydrogen-like model with a calculated band mass of 0.55 free-electron masses binds it by roughly 0.012 eV. No negative state was found to be stable in the gap.", "Counting from the valence-band top, the study from r²SCAN's energies, in the same gap, has (+1/0) shallow, about 0.012 eV from the conduction-band bottom by a hydrogen-like model.", "At a charge of +1, it has 2 H at 2.23 to 2.26 Å and 2 Ge at 2.87 to 2.95 Å, where Li had 2 H at 2.09 to 2.18 Å and 2 Ge at 2.79 to 2.98 Å.", "In HSE06 some of the charge is in a band at a charge of 0, so that state is left out.", "At a charge of −1 the extra electrons spread widely from each of the search's usual starting structures that settled in PBEsol, whose conduction band lies too low. So four distorted starting structures were relaxed again at a k-point where that band lies 0.13 eV higher. None gave a settled structure with those electrons localised in the gap. A DX centre isn't ruled out.", "These further numbers aren't settled. A state at a charge of 0 isn't counted, since some of the charge is in a band. If it is counted, then by HSE06's own states, at +1 and 0, (+1/0) lies 0.02 eV below the conduction-band bottom. The energy of so spread an electron depends on the cell. At its one k-point, the perfect crystal's lowest empty level lies 0.12 eV above the conduction-band bottom, and the electron gains up to 0.06 eV by exchange with itself.", "The remaining notes are on the crystal's structure and ground state.", "At its size, the gap in r²SCAN is typically 20 to 40% too narrow, by our tests, and can be under half the real one."], "on_the_method": {"known_error": "This sort of defect wasn't checked systematically, but donors' levels deeper than 0.1 eV were 0.3 eV from measured ones on average, and anion vacancies' 0.5 eV."}}, "run_times": {"this_property": ["Our DFT code, r²SCAN single point (56 atoms, 8 k-points): 48 s on 4 vCPUs (Intel Xeon).", "Our DFT code, HSE06 single point with band energies (56 atoms, 4 k-points, bands at 1 k-point): 3.8 min on 32 vCPUs (Intel Xeon).", "Our DFT code, r²SCAN single point with band energies (56 atoms, 24 k-points, bands at 4 k-points): 18 s on 16 vCPUs (AMD EPYC).", "Our DFT code, r²SCAN DFPT Γ-point phonons, permittivity and Born charges with their ground state (56 atoms, 24 k-points, further k-points of its own for the field's response): 9.5 min on 16 vCPUs (AMD EPYC).", "pydefect, finite-size charge corrections, 10 runs: 2 to 3 s each on 4 vCPUs (AMD EPYC), summing to 24 s.", "Its runs, timed or not, include those on the perfect crystal, and the semilocal search for the defect's structures."]}}